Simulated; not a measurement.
{"what": "The passage of one Br atom through monolayer h-BN with a four-atom hole (one N and its three neighbours) whose 6 rim atoms are replaced by O.", "series": ["Non-metal atoms through monolayer h-BN with a four-atom hole (one N and its three neighbours) whose 6 rim atoms are replaced by O (the atom changes)", "Br atoms through openings in monolayer h-BN (the opening changes)"], "method": "Plane-wave PAW DFT in VASP 6.6.1, with Gaussian smearing of 0.01 eV, and a correction of the energy for the cell's dipole. Structures, and every value that names no other method, are from r²SCAN+rVV10 on Γ alone, at its own lattice constant. Structures, paths and vibrations are on quicker settings (450 eV, coarser grids and softer datasets), and the values under energies are single points at 500 eV. At each minimum and top the next lower total moment was tried too. So was the next higher, if the free guest and the empty sheet have that much, if moments were opposed, or if the gap for turning a spin was under 1.2 eV. Where a low-lying state had two or more unpaired electrons on separate atoms, one start with those opposed was tried as well. The values of HSE06+D3(BJ), rev-vdW-DF2, RPBE+D3(0) are single points at those structures, from r²SCAN+rVV10's lowest spin state and any of another total within 0.4 eV, and not their own minima or saddles. D3 is added by the library dftd3, with no three-body term. The periodic cell is neutral, with one guest, and the sheet free-standing, with no substrate or field. Spin is collinear, with no spin–orbit coupling. Energies are static, with no zero-point or thermal terms, except where they say so.", "search": "The learned potential PET-MAD-S 1.6 proposed the structures: it dropped the atom on up to ten spots of each face (or of one, where they're alike) and put it at 16 random places in the sheet, all within 3.1 Å of the defect's middle, and relaxed 3 ways through, of which 1 had its minima relaxed in DFT. The minima and tops given here were then relaxed in r²SCAN+rVV10, with every atom free and the cell fixed, by our own optimiser. A hop's images were roughly relaxed across it, each with a spring to its proposed place, and its saddle was then converged with no spring. A saddle's order was tested only in the guest's own vibrations. The atom was also dropped into the widest channel in r²SCAN+rVV10 itself, and straight over the potential's best landing if that lay within the sheet and no other drop had reached it. The potential disfavours an unbonded atom, so DFT also tried it in the widest straight channel, which promised no lower way. The path is the lowest over all those hops, which may be joined through copies by symmetry. Hops that looked far lower than the highest weren't climbed. No path was tried on which the atom stays behind in place of one of the sheet's, or carries one away, so a lower route may exist.", "lab_check": "This kind missed its only measured barrier: r²SCAN+rVV10 gives 4.2 eV for H through flat graphene, four times the 1.0 eV that one lab infers for it (Sun et al., arXiv:1912.09220), perhaps of another process. H's binding to graphene is within 3% of a value inferred from its lifetime on graphite, and Si's bond in graphene's vacancy within 4% of its imaged length. Six of seven observed sites or moments are right. The exception is H on h-BN, which is seen on B in a thin film, and here rests unbonded. Nothing is checked for the chalcogenides, or for a barrier at a defect.", "known_errors": "The search can miss a lower path or minimum. Two random cases that were searched again, harder and from another seed, gave the same within 1 meV, which is too few to say how often. The cell's size is still untested for atoms. The other functionals are at the main one's lattice constant, so part of their spread is strain. In graphene and h-BN, RPBE gains about 0.8 eV for each Å by which the sheet's bonds lengthen in all, which can be most of a low barrier, and rev-vdW-DF2 a third of that. ", "definitions": "A minimum counts if the guest has pulled none of the sheet's atoms from its place and lies within 3.9 Å of the defect's axis, or else only where no other was found. A landing is the lowest such one that an atom dropped from that side relaxed into, which can lie within the sheet, or any lower one on the paths at over 0.5 Å from the middle on that side, if the way from there has the same top. A barrier is the path's top over that landing, so it leaves out the energy to get away again afterwards. The binding energy is the free atom's and the empty sheet's, less that of the deepest minimum that counts, which needn't lie on the path. A height is over the sheet's middle plane, as that lies about the atom. ", "empty_sheet": {"cell": "B33O6N29", "lattice_constant_A": 2.498, "faces_are_alike": true, "widest_straight_channel_radius_to_the_nuclei_A": 2.55, "buckling_A": 0.01, "cell_moment_muB": 0, "gap_between_the_cells_levels_at_Γ_eV": {"r²SCAN+rVV10": 5.37, "HSE06+D3(BJ)": 5.85}, "about": "It was relaxed from the lowest form that an earlier search, in our DFT code, had found from starts near the plain cut. One whose atoms have hopped to other sites could be lower.", "largest_move_as_the_opening_relaxed_A": 0.1}, "free_atom_moment_muB": {"r²SCAN+rVV10": 1.0, "HSE06+D3(BJ)": 1.0, "rev-vdW-DF2": 1.0, "RPBE+D3(0)": 1.0}, "outcome": "In r²SCAN+rVV10 the top lies 1.4 eV over the free atom, so a landed atom leaves the sheet more easily than it passes, unless leaving has as high a barrier, which wasn't calculated.", "energies": {"barrier_from_above_eV": {"r²SCAN+rVV10": 1.71, "HSE06+D3(BJ)": 1.79, "rev-vdW-DF2": 1.68, "RPBE+D3(0)": 1.96}, "binding_energy_eV": {"r²SCAN+rVV10": 0.32, "HSE06+D3(BJ)": 0.26, "rev-vdW-DF2": 0.34, "RPBE+D3(0)": 0.28}, "top_over_the_free_atom_eV": {"r²SCAN+rVV10": 1.39, "HSE06+D3(BJ)": 1.53, "rev-vdW-DF2": 1.33, "RPBE+D3(0)": 1.68}, "deepest_minimum_over_half_a_molecule_of_Br₂_eV": {"r²SCAN+rVV10": 0.84, "HSE06+D3(BJ)": 0.89, "rev-vdW-DF2": 0.89, "RPBE+D3(0)": 0.84}, "top_over_half_a_molecule_of_Br₂_eV": {"r²SCAN+rVV10": 2.55, "HSE06+D3(BJ)": 2.68, "rev-vdW-DF2": 2.57, "RPBE+D3(0)": 2.8}, "deepest_minimum_over_an_adatom_on_the_perfect_sheet_eV": {"r²SCAN+rVV10": 0.2, "HSE06+D3(BJ)": 0.17, "rev-vdW-DF2": 0.24, "RPBE+D3(0)": 0.2}, "top_over_an_adatom_on_the_perfect_sheet_eV": {"r²SCAN+rVV10": 1.92, "HSE06+D3(BJ)": 1.96, "rev-vdW-DF2": 1.92, "RPBE+D3(0)": 2.16}}, "agreement": {"barrier_from_above": "The 4 functionals span 0.28 eV (16% of r²SCAN+rVV10's value), and agree on the sign.", "binding_energy": "The 4 functionals span 0.080 eV (25% of r²SCAN+rVV10's value), and agree on the sign.", "top_over_the_free_atom": "The 4 functionals span 0.35 eV (25% of r²SCAN+rVV10's value), and agree on the sign."}, "the_guest's_vibrations_per_cm": {"about": "Harmonic, and negative where imaginary. The sheet is held still, so the top's lowest, which is taken as the one along the path, can be real. Those under about 100, or 200 for H, are within the noise.", "at_the_landing_from_above": [7, 20, 62], "at_the_top": [-80, 161, 175]}, "what_zero_point_energy_would_add_to_the_barrier_eV": 0.01, "rates": {"about": "Passages a second of an atom at the upper landing, by harmonic transition-state theory with no tunnelling: the prefactor times exp(−barrier/kT). The prefactor has only the guest's own vibrations and zero-point energy, with the sheet held still and soft or imaginary modes taken as at least 50 cm⁻¹, so it's rough, by a factor of ten or more. It leaves out getting away on the far side, and the atom's leaving, pairing or etching the sheet by easier ways.", "at_25_C": {"log10_of_the_prefactor_per_s": 11.2, "log10_of_the_rate_per_s": {"r²SCAN+rVV10": -17.7, "HSE06+D3(BJ)": -19.1, "rev-vdW-DF2": -17.2, "RPBE+D3(0)": -21.9}, "spread_in_decades": 4.7}, "at_400_C": {"log10_of_the_prefactor_per_s": 11.2, "log10_of_the_rate_per_s": {"r²SCAN+rVV10": -1.6, "HSE06+D3(BJ)": -2.2, "rev-vdW-DF2": -1.4, "RPBE+D3(0)": -3.5}, "spread_in_decades": 2.1}}, "landing_from_above": {"height_A": 2.45, "nearest_neighbours_A": {"O": [3.02, 3.02]}, "moment_in_the_guest's_paw_sphere_muB": 0.64, "guest_bader_charge_e": -0.05, "largest_move_of_a_sheet_atom_A": 0.06, "cell_moment_muB": {"r²SCAN+rVV10": 1.0, "HSE06+D3(BJ)": 1.0, "rev-vdW-DF2": 1.0, "RPBE+D3(0)": 1.0}, "gap_between_the_cells_levels_at_Γ_eV": {"r²SCAN+rVV10": 0.58, "HSE06+D3(BJ)": 1.56}}, "top_of_the_path": {"height_A": -0.14, "nearest_neighbours_A": {"O": [2.61, 2.61, 2.73, 2.73, 2.76, 2.76], "B": [2.99, 3.02, 3.02]}, "moment_in_the_guest's_paw_sphere_muB": 0.63, "guest_bader_charge_e": -0.06, "largest_move_of_a_sheet_atom_A": 0.85, "cell_moment_muB": {"r²SCAN+rVV10": 1.0, "HSE06+D3(BJ)": 1.0, "rev-vdW-DF2": 1.0, "RPBE+D3(0)": 1.0}, "gap_between_the_cells_levels_at_Γ_eV": {"r²SCAN+rVV10": 0.92, "HSE06+D3(BJ)": 2.02}, "energy_of_deforming_the_sheet_alone_eV": 0.58}, "held_in_the_widest_channel": {"about": "In r²SCAN+rVV10 on the quicker settings, with the atom held at the height at which that is narrowest, and all else roughly relaxed on a spring. It needn't be a minimum or a saddle.", "over_the_free_atom_eV": 1.58}, "lower_minimum_away_from_the_opening": {"under_the_deepest_that_counts_on_the_quicker_settings_eV": 0.18, "height_A": 2.73, "from_the_axis_A": 4.96, "nearest_neighbours_A": {"N": [2.7]}}, "path": {"about": "From above to below, in r²SCAN+rVV10 on the quicker settings. Energies count from the landing from above, and the images' include the smearing's entropy. Images are only roughly relaxed, on springs, and can lie a few per cent over a saddle. Of two humps in a hop that mirror each other only one was climbed.", "steps": [{"minimum_eV": 0.0, "height_A": 2.45, "nearest_neighbours_A": {"O": [3.02, 3.02]}}, {"hop": "a copy of another by symmetry", "top_eV": 1.69, "images_height_A": [2.45, 2.47, 2.3, 1.85, 1.4, 0.9, 0.35, -0.14, -0.66, -1.2, -1.69, -2.18, -2.49, -2.62, -2.81, -2.93, -2.88, -2.72, -2.65, -2.68, -2.68, -2.72, -2.73], "images_eV": [0.0, 0.02, 0.03, 0.16, 0.44, 0.91, 1.47, 1.69, 1.17, 0.6, 0.23, 0.05, 0.03, 0.02, 0.03, 0.04, 0.03, 0.06, 0.15, 0.06, -0.02, -0.14, -0.18], "images_cell_moment_muB": [1.0, 1.0, 1.0, 1.0, 1.0, 1.0, 1.0, 1.0, 1.0, 1.0, 1.0, 1.0, 1.0, 1.0, 1.0, 1.0, 1.0, 1.0, 1.0, 1.0, 1.0, 1.0, 1.0], "its_dips_relaxed": [{"minimum_eV": -0.01, "height_A": -2.58, "nearest_neighbours_A": {"O": [2.76]}}, {"minimum_eV": 0.0, "height_A": -2.42, "nearest_neighbours_A": {"O": [3.01, 3.04]}}]}, {"minimum_eV": -0.18, "height_A": -2.73, "nearest_neighbours_A": {"N": [2.7]}}, {"hop": "not climbed, as it looked far lower than the highest"}, {"minimum_eV": 0.0, "height_A": -2.45, "nearest_neighbours_A": {"O": [3.02, 3.02]}}], "crosses_this_far_from_the_axis_A": 0.1}, "structures": {"about": "Cartesian positions in Å, from r²SCAN+rVV10, of the guest and then of 24 of the sheet's atoms about its way.", "cell": [[14.99, 0.0, 0.0], [-7.495, 12.982, 0.0], [0.0, 0.0, 14.0]], "empty": ["B -2.44 2.88 0.00", "O -1.20 2.25 0.00", "B 1.27 -3.55 0.00", "N 2.50 -4.32 0.00", "O 1.35 -2.17 0.00", "O 2.55 -0.08 0.00", "B 0.00 2.92 0.00", "O 1.20 2.25 0.00", "N 0.00 4.36 0.00", "B 2.53 -1.46 0.00", "N 3.77 -2.18 0.00", "B 3.71 0.67 0.00", "N 4.99 -0.01 0.00", "B 2.44 2.88 0.00", "N 3.69 2.13 0.00", "N -2.50 -4.32 0.00", "N -3.77 -2.18 0.00", "B -3.71 0.67 0.00", "O -2.55 -0.08 0.00", "N -3.69 2.13 0.00", "B -1.27 -3.55 0.00", "N 0.00 -4.26 0.00", "B -2.53 -1.46 0.00", "O -1.35 -2.17 0.00"], "landing_from_above": ["Br 0.00 -1.08 2.41", "B -2.44 2.88 0.00", "O -1.20 2.25 -0.01", "B 1.27 -3.55 -0.03", "N 2.50 -4.32 -0.01", "O 1.35 -2.17 -0.06", "O 2.55 -0.09 -0.05", "B 0.00 2.92 0.00", "O 1.20 2.25 -0.01", "N 0.00 4.36 0.03", "B 2.53 -1.46 -0.04", "N 3.77 -2.18 -0.01", "B 3.71 0.67 -0.03", "N 4.99 -0.01 -0.01", "B 2.44 2.88 0.00", "N 3.68 2.13 -0.02", "N -2.50 -4.32 0.00", "N -3.77 -2.18 0.00", "B -3.71 0.67 -0.02", "O -2.55 -0.09 -0.05", "N -3.68 2.13 -0.01", "B -1.27 -3.55 -0.03", "N 0.00 -4.26 -0.03", "B -2.53 -1.46 -0.03", "O -1.35 -2.17 -0.06"], "top_of_the_path": ["Br 0.05 -0.03 -0.18", "B -2.46 2.91 0.38", "O -1.21 2.33 0.50", "B 1.31 -3.58 -0.42", "N 2.52 -4.34 -0.18", "O 1.46 -2.27 -0.84", "O 2.70 -0.13 -0.84", "B -0.01 2.96 0.28", "O 1.20 2.29 0.16", "N 0.00 4.38 0.16", "B 2.60 -1.50 -0.65", "N 3.79 -2.19 -0.26", "B 3.75 0.66 -0.42", "N 5.01 -0.01 -0.18", "B 2.44 2.88 -0.06", "N 3.68 2.12 -0.24", "N -2.50 -4.32 -0.06", "N -3.79 -2.19 0.16", "B -3.75 0.67 0.38", "O -2.63 -0.12 0.50", "N -3.70 2.14 0.36", "B -1.27 -3.55 -0.06", "N 0.01 -4.24 -0.24", "B -2.57 -1.47 0.28", "O -1.38 -2.18 0.17"]}, "run_times": ["r²SCAN+rVV10 relaxations of the perfect sheet's unit in VASP, at eight lattice constants (2 atoms): 412 s on 8 vCPUs (AMD EPYC).", "r²SCAN+rVV10 relaxation in VASP, with any trials of other spin states, 10 runs (68 to 69 atoms): 237 to 6,873 s each on 16 vCPUs (AMD EPYC, Intel Xeon).", "a search for resting places and paths, by the learned potential PET-MAD-S 1.6 (69 atoms): 741 s on 8 vCPUs (Intel Xeon).", "r²SCAN+rVV10 relaxation of one image across its path, in VASP, 22 runs (69 atoms): 893 to 4,326 s each on 16 vCPUs (AMD EPYC, Intel Xeon).", "r²SCAN+rVV10 search for a saddle in VASP, with the guest's vibrations and any trials of other spin states there (69 atoms): 1,769 s on 16 vCPUs (AMD EPYC).", "single points in VASP, with any trials of other spin states, by r²SCAN+rVV10, rev-vdW-DF2, RPBE+D3(0), 3 runs (68 to 69 atoms): 576 to 1,521 s each on 16 vCPUs (AMD EPYC, Intel Xeon).", "single points in VASP, with any trials of other spin states, by r²SCAN+rVV10, HSE06+D3(BJ), 3 runs (68 to 69 atoms): 384 to 703 s each on 32 vCPUs (AMD EPYC, Intel Xeon).", "single points in VASP, with any trials of other spin states, by r²SCAN+rVV10 (68 atoms): 246 s on 16 vCPUs (AMD EPYC).", "the guest's vibrations by finite differences, in r²SCAN+rVV10, in VASP (69 atoms): 1,275 s on 16 vCPUs (AMD EPYC).", "single points in VASP, with any trials of other spin states, by r²SCAN+rVV10, rev-vdW-DF2, RPBE+D3(0), 2 runs (1 to 2 atoms): 210 to 493 s each on 8 vCPUs (AMD EPYC).", "single points in VASP, with any trials of other spin states, by r²SCAN+rVV10, HSE06+D3(BJ), 2 runs (1 to 2 atoms): 146 to 341 s each on 8 vCPUs (AMD EPYC).", "single points in VASP, with any trials of other spin states, by r²SCAN+rVV10 (1 atoms): 458 s on 8 vCPUs (AMD EPYC).", "r²SCAN+rVV10 relaxation in VASP, with any trials of other spin states (2 atoms): 178 s on 8 vCPUs (AMD EPYC)."]}